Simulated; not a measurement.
{"formula": "Mg3RhIn", "space_group": "Cmcm", "property": "optical response and colour of a metal", "method": {"name": "r²SCAN", "program": "dft", "known_error": "In our tests on 21 metals, its reflectance near 633 nm missed the measured one by 4 percentage points in the median, but by 19 to 28 in copper, TiN and AuAl₂, and in an earlier test by 38 in VN."}, "notes": ["The spectrum is that of independent particles, without local fields or spin–orbit coupling. The free electrons' damping isn't calculated, but taken as 0.1 eV. The transitions between bands are smeared by 0.1 eV, and their lifetimes, which would smooth peaks and dips, are left out.", "A reflectance is a flat surface's at normal incidence, and the colour is that of its mirror reflection in daylight. They and ε are means over polarisations. The film is free-standing and has that mean ε, and the sunlight is AM1.5G. The sphere is far smaller than the wavelength, and a value for a range is a mean over photon energy. The dip is the lowest clear local minimum from 390 to 750 nm, and its place is only rough.", "The lowest plasmon is taken as the first energy at which ε₁ rises through zero with an ε₂ under 2, or under 5 if that zero is sharp. The strongest peak of energy loss can lie far higher. Over 8 eV ε₁ often grazes zero, so the plasmon can be many eV wide, and another zero could have counted. Its energy hasn't been tested against measurement."], "values": {"unscreened_plasma_energy_of_free_electrons_eV": 4.43, "least_unscreened_plasma_energy_over_polarisations_eV": 3.6, "polarisation_of_plasmon_and_onset": "along a", "lowest_plasmon_eV": 12.3, "interband_onset_eV": null, "reflectance_percent": {"450 nm": 53, "550 nm": 53, "633 nm": 59, "650 nm": 61}, "permittivity_at_633_nm": {"ε1": -6.8, "ε2": 17}, "dip_in_reflectance": {"wavelength_nm": 480, "reflectance_percent": 51}, "interband_ε2": {"0.5 eV": 45, "0.75 eV": 48, "1 eV": 42, "1.25 eV": 27, "1.5 eV": 26, "2 eV": 16, "3 eV": 16, "5 eV": 4.5}, "plasmonic_quality_−ε1/ε2_at_633_nm": 0.41, "colour_CIELAB": {"L*": 79, "a*": 5, "b*": 1, "C*": 5}, "sunlight_absorbed_by_an_opaque_piece_percent": 37, "daylight_through_a_10_nm_film_percent": 28, "width_of_hyperbolic_range_eV": 0.0, "absorption_of_a_small_sphere_in_water_um2_per_um3": {"400 to 700 nm": 16, "700 to 1350 nm": 5.0}, "mean_interband_ε2_from_800_to_2500_nm": 38}, "structure": {"cell": {"a": 4.441, "b": 9.87, "c": 8.891}, "sites": [["Mg", "4c", 0, 0.4204, 0.25], ["Mg", "8f", 0, 0.2987, 0.5893], ["Rh", "4c", 0, 0.145, 0.25], ["In", "4a", 0, 0, 0]], "relaxed_in": "r²SCAN", "starting_structure": "a guess, made by putting other elements into another crystal's structure, and relaxing or resizing it with learned potentials"}, "ground_state": {"method": "r²SCAN", "program": "dft", "energy_above_hull_meV_per_atom": 0, "magnetic_order": "none"}, "notes_on_the_results": {"notes": ["The free electrons' plasma energy is 4.43 eV (5.6 along a, 3.6 along b and 3.9 along c). The plasmon is given for light polarised along a, where the crystal conducts best. That polarisation's ε₁ first rises through zero at 2.47 eV, but with an ε₂ of 11 that is too damped to count as a plasmon. The lowest zero that is sharp, or has little loss, is the plasmon at 12.30 eV.", "For light polarised along a, the ε₂ of the transitions between bands is already over 1 at 0.3 eV, the lowest energy that is looked at, so no onset is given. A clear window, in which it stays under 1 just above the plasmon, is looked for only where the plasmon lies under 5 eV.", "At 633 nm, by axis, ε is −3.5 + 13i along a, −5.9 + 18i along b and −11 + 19i along c. Depending on the polarisation, it reflects 53% along a, 59% along b and 66% along c, a contrast of 13 points.", "The absorption of a small sphere of it in water has no strong, clear peak between 0.5 and 5 eV, but rises to 118 μm² per μm³ by 5 eV. The sphere's plasmon needs ε₁ near −3.5 and a small ε₂.", "From 2.48 eV to 2.86 eV, ε₁ is negative for one polarisation and positive for another, and that is the widest of several such stretches. But to count as hyperbolic it has to be larger in size than ε₂ in both, and no such range is 0.05 eV wide. Within that stretch it comes nearest at 2.64 eV, where ε is 1.6 + 13i along a, −0.82 + 16i along b and −5.3 + 16i along c."]}, "run_times": {"this_property": ["r²SCAN single point with independent-particle optics (10 atoms, 400 k-points, 200-point k-mesh for the optics, 129 bands, k·p interpolation between the k-points): 1.7 min on 4 vCPUs (AMD EPYC)."]}}